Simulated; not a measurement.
{"formula": "Rb6BiSb", "space_group": "P-6m2", "property": "effective masses", "method": {"name": "r²SCAN+rVV10 without spin–orbit coupling or phonons, as the bare bands' conductivity masses, averaged over each edge's carriers at 300 K", "program": "The DFT code and BoltzTraP2 26.3.1", "known_error": "In our tests on two lead chalcogenides, of whose gaps spin–orbit coupling takes much, masses without it were about four times the measured ones or more."}, "notes": ["A carrier's mass is the harmonic mean over directions.", "The distance to the next band is the least at one k-point, among the states within 0.1 eV of the edge.", "The remaining notes are on the crystal's structure and ground state.", "The ground state's two gaps alone don't show whether spin–orbit coupling has inverted the bands.", "Without spin–orbit coupling, the gap in r²SCAN+rVV10 of a compound of Pb, Bi or Po can be far wider than the real one, as it is in PbTe and Bi₂Te₃.", "With spin–orbit coupling a gap in r²SCAN+rVV10 is usually too narrow, unless the bands are inverted, so it needn't be nearer the real one than the gap without."], "caution": "Some of these results are doubtful; see the notes after them.", "structure": {"cell": {"a": 6.356, "c": 11.217}, "sites": [["Rb", "1a", 0, 0, 0], ["Rb", "1b", 0, 0, 0.5], ["Rb", "2h", "1/3", "2/3", 0.3355], ["Rb", "2i", "2/3", "1/3", 0.1686], ["Bi", "1c", "1/3", "2/3", 0], ["Sb", "1f", "2/3", "1/3", 0.5]], "relaxed_in": "r²SCAN+rVV10", "starting_structure": "a calculated one from the Open Quantum Materials Database"}, "values": {"electron_mass_mₑ": 0.14, "electron_masses_by_direction_mₑ": {"in the ab plane": 0.16, "along c": 0.11}, "electron_density_of_states_mass_mₑ": 0.13, "effective_density_of_conduction_states_at_300_K_per_cm3": 1.2e+18, "conduction_bottom_at": "Γ", "distance_to_the_next_conduction_band_eV": 2.04, "hole_mass_mₑ": 2.8, "hole_masses_by_direction_mₑ": {"in the ab plane": 2.3, "along c": 5.3}, "hole_density_of_states_mass_mₑ": 6.5, "effective_density_of_valence_states_at_300_K_per_cm3": 4.1e+20, "valence_top_at": "M", "distance_to_the_next_valence_band_eV": 0.01}, "ground_state": {"method": "r²SCAN+rVV10", "program": "dft", "energy_above_hull_meV_per_atom": 4, "magnetic_order": "none"}, "notes_on_the_results": {"notes": ["Spin–orbit coupling, which is left out, takes much of HSE06's gap, so the real masses may be far from these, and even several times lighter.", "Spin–orbit coupling may invert these bands, which would make these masses false."]}, "run_times": {"this_property": ["r²SCAN+rVV10 single point with band energies, 3 runs (8 atoms, 75 k-points): from 16 s (bands at 1 k-point) to 25 s (bands at 24 k-points) on 4 vCPUs (Intel Xeon), summing to 65 s.", "r²SCAN+rVV10 single point with band energies, 4 runs (8 atoms, 75 k-points): from 16 s (bands at 130 k-points) to 39 s (bands at 320 k-points) on 16 vCPUs (Intel Xeon), summing to 1.7 min.", "BoltzTraP2, band interpolation and Boltzmann transport (8 atoms, 6 bands, 317 irreducible k-points): 14 s on 4 vCPUs (AMD EPYC).", "Together these used 32 vCPU-minutes."]}}